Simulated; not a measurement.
{"property": "migration barrier of a dopant or an impurity", "host": "Ni", "host_structure": "fcc", "guest": "Mg", "defect": "Mg on a site of Ni, paired with a vacancy of Ni", "definition": "The highest point of the lowest path that was found on which the guest can travel without end in at least one direction, counted from the defect's lowest form (a form is a relaxed local minimum). As for diffusion in equilibrium, the path needn't pass through that form, though a guest that starts there has to get out of it first. Only paths on which the vacancy stays within 3.5 Å of the guest's site count, so the path has any way that the vacancy needs round the guest as well as their exchange. It leaves out the energy to form the vacancy.", "method": "Plane-wave PAW DFT in our DFT code, on the host's r²SCAN lattice, with the supercell fixed and all atoms free. Forms were relaxed from many starts and joined by climbing-image elastic bands, in r²SCAN at 420 eV, in 108 sites with 2×2×2 k-points. In all it took 13 relaxations and 8 bands in r²SCAN. r²SCAN's barrier is from single points on the deciding structures, at 520 eV with 5×5×5 k-points. The moments were free, from one start in which none was reversed. There is no zero-point, thermal, spin–orbit or added dispersion term.", "known_errors": "r²SCAN missed 10 measured activation energies of solutes in Cu and Al by 0.23 eV on average (at worst 0.56 too low). No other host was checked. The search can miss a lower form or path. A second one, with other random starts and twice the effort, moved 3 of 97 barriers by over 0.1 eV. VASP, on the same structures, came within 0.02 eV of 18 r²SCAN barriers of closed-shell defects in hosts with a gap, on average, and 0.11 at worst.", "migration_barrier_eV": {"r2SCAN": 1.31}, "r2SCAN_barrier_is_for_travel": "in all three dimensions", "highest_hop_in_which_the_guest_moves": {"top_over_the_lowest_form_eV": {"r2SCAN": 0.45}, "top_over_its_own_lower_end_in_r2SCAN_as_relaxed_eV": 0.44}, "diffusion_by_thermal_vacancies": {"about": "The activation energy is the formation energy, less the binding (positive if they attract), plus the migration barrier, all in r²SCAN.", "r2SCAN_vacancy_formation_eV": 1.52, "r2SCAN_binding_of_the_lowest_pair_eV": 0.17, "r2SCAN_activation_energy_eV": 2.66}, "directions": {"about": "These are r²SCAN's as relaxed, and those by extent count from form A. Directions and planes are in the conventional cell, and stand for their equivalents, which together may span more dimensions than one path does. All but the lowest had a lighter search, and so are upper bounds.", "r2SCAN_barriers_by_extent_of_travel_eV": {"in all three dimensions": 1.26}}, "path": {"about": "Structures and energies here are r²SCAN's as relaxed, before the final single points, and energies count from form A. A letter stands for all of a form's copies by symmetry, and a hop may be taken either way. Up to five of the lowest forms are listed, with those on the path. Other atoms than those named may lie well off their sites.", "forms": {"A": {"r2SCAN_energy_eV": 0.0, "is": "Mg on a site of Ni, with a site of Ni empty 2.5 Å from its own. Nearest to the guest are 11 Ni at 2.45 to 2.67 Å."}, "B": {"r2SCAN_energy_eV": 0.29, "is": "Mg on a site of Ni, with a site of Ni empty 3.5 Å from its own. Nearest to the guest are 12 Ni at 2.50 to 2.51 Å."}}, "hops": [{"hop": 1, "between": ["A", "B"], "largest_moves": "Ni by 2.4 Å", "r2SCAN_energies_along_it_eV": [0.0, 0.38, 0.99, 1.26, 1.0, 0.52, 0.29], "is_the_highest": true, "its_moments_or_occupations_change_on_the_way": true}, {"hop": 2, "between": ["A", "A"], "largest_moves": "Mg by 2.0 Å", "r2SCAN_energies_along_it_eV": [0.0, 0.23, 0.44, 0.4, 0.15, 0.0]}], "a_sequence_of_hops_that_repeats": [1, 1, 2], "at_the_highest_saddle": "Nearest to the guest are 12 Ni at 2.47 to 2.64 Å."}, "r2SCAN_as_relaxed_by_sites_in_the_supercell_eV": {"108": 1.26}, "structures": {"about": "The cells are the host's r²SCAN ones. The atoms are those within 4.5 Å of the guest, in Å from it, as r²SCAN relaxed them. The saddle needn't lie beside the lowest form.", "space_group": "Fm-3m (225)", "conventional_cell_ang": [[3.478, 0.0, 0.0], [0.0, 3.478, 0.0], [0.0, 0.0, 3.478]], "supercell_ang": [[0.0, -10.433, 0.0], [-10.433, 0.0, 0.0], [0.0, 0.0, -10.433]], "lowest_form": ["Mg 0.00 0.00 0.00", "Ni -1.63 -0.16 1.83", "Ni 0.16 1.63 1.83", "Ni 0.16 1.63 -1.82", "Ni -1.63 -0.16 -1.82", "Ni 1.91 1.62 0.00", "Ni -1.62 -1.91 0.00", "Ni 1.90 -0.15 -1.75", "Ni 0.14 -1.90 1.76", "Ni 0.14 -1.90 -1.75", "Ni 1.90 -0.15 1.76", "Ni 1.89 -1.89 0.00", "Ni 0.13 3.26 0.00", "Ni -3.26 -0.13 0.00", "Ni 0.16 -0.16 -3.47", "Ni 0.16 -0.16 3.48", "Ni 0.15 -3.62 0.00", "Ni 3.62 -0.15 0.00", "Ni -3.30 1.58 -1.72", "Ni -3.30 1.58 1.73", "Ni -1.58 3.30 -1.72", "Ni -1.58 3.30 1.73", "Ni -1.59 1.59 -3.48", "Ni -1.59 1.59 3.49", "Ni 1.90 3.33 -1.74", "Ni -3.33 -1.90 -1.74", "Ni 1.90 3.33 1.74", "Ni -3.33 -1.90 1.74", "Ni -1.59 -1.91 -3.49", "Ni 1.91 1.59 -3.49", "Ni -1.59 -1.91 3.49", "Ni 1.91 1.59 3.49", "Ni -1.59 -3.64 -1.73", "Ni 3.64 1.59 -1.73", "Ni -1.59 -3.64 1.74", "Ni 3.64 1.59 1.74", "Ni 1.89 -1.89 -3.47", "Ni 1.89 -1.89 3.48", "Ni 3.63 -1.89 -1.73", "Ni 1.89 -3.63 -1.73", "Ni 3.63 -1.89 1.74", "Ni 1.89 -3.63 1.74"], "highest_saddle": ["Mg 0.00 0.00 0.00", "Ni 0.08 1.68 -1.81", "Ni 0.08 1.68 1.81", "Ni -1.75 -1.76 0.00", "Ni 1.85 1.68 0.00", "Ni -1.67 -0.11 -1.90", "Ni -1.67 -0.11 1.90", "Ni 1.85 -0.09 -1.76", "Ni 1.85 -0.09 1.76", "Ni 0.07 -1.84 -1.77", "Ni 0.07 -1.84 1.77", "Ni 1.83 -1.84 0.00", "Ni -2.49 0.88 0.00", "Ni 0.06 3.33 0.00", "Ni 0.11 -0.10 -3.49", "Ni 0.11 -0.10 3.49", "Ni 0.07 -3.54 0.00", "Ni 3.57 -0.09 0.00", "Ni -1.66 3.35 -1.73", "Ni -1.66 3.35 1.73", "Ni 1.82 3.39 -1.73", "Ni 1.82 3.39 1.73", "Ni -3.40 -1.81 -1.74", "Ni -3.40 -1.81 1.74", "Ni -1.65 1.67 -3.52", "Ni -1.65 1.67 3.52", "Ni -3.44 1.67 -1.88", "Ni -3.44 1.67 1.88", "Ni 1.83 1.66 -3.48", "Ni 1.83 1.66 3.48", "Ni -1.66 -3.56 -1.72", "Ni -1.66 -3.56 1.72", "Ni -1.66 -1.86 -3.51", "Ni -1.66 -1.86 3.51", "Ni 3.58 1.65 -1.73", "Ni 3.58 1.65 1.73", "Ni 1.83 -1.84 -3.47", "Ni 1.83 -1.84 3.48", "Ni 1.82 -3.57 -1.73", "Ni 1.82 -3.57 1.73", "Ni 3.57 -1.83 -1.73", "Ni 3.57 -1.83 1.73"]}, "warnings_in_any_run_including_those_set_aside": {"cutoff_below_recommended": "The cutoff of 420 eV is below the recommended 500 eV.", "neb_electronic_states": "The barrier may be based on energies from two different electronic states."}, "run_times": ["a stretch of the search, which is many r²SCAN relaxations and elastic bands, in our DFT code, 2 runs (107 atoms): 821 to 6,475 s each on 32 vCPUs (AMD EPYC, Intel Xeon).", "r²SCAN single point, at the higher cutoff and on the finer mesh, in our DFT code, 4 runs (107 atoms): 170 to 230 s each on 16 vCPUs (AMD EPYC).", "r²SCAN single point, at the higher cutoff and on the finer mesh, in our DFT code, 8 runs (107 atoms): 750 to 1,398 s each on 32 vCPUs (AMD EPYC, Intel Xeon).", "r²SCAN relaxation and single point of a cell without the pair, in our DFT code, 3 runs (107 to 108 atoms): 285 to 471 s each on 16 vCPUs (AMD EPYC).", "r²SCAN relaxation and single point of a cell without the pair, in our DFT code, 6 runs (107 to 108 atoms): 748 to 1,675 s each on 32 vCPUs (AMD EPYC, Intel Xeon)."]}